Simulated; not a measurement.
{"conductor": "Al3Sc (L12)", "boundary": "Σ11 (113)[1-10] symmetric tilt boundary", "disorientation_deg": 50.5, "guest": "B as an interstitial", "series": ["The resistance that guests add to the Σ11 (113)[1-10] symmetric tilt boundary of Al3Sc (L12)", "The resistance that B adds to conductors' grain boundaries"], "method": "Landauer transmission at zero bias between two semi-infinite perfect crystals, from plane-wave PAW DFT in our DFT code, in r²SCAN, PBEsol and LAK (the meta-GGA of Lebeda, Aschebrock and Kümmel), all on one structure. The junction's potential comes from a slab of 157 atoms, with about 15 Å or more of each crystal, k-points that span 38 Å or more, a Gaussian smearing of 0.1 eV and no search for lower electronic states. Each crystal's potential comes from a bulk run of its own. The plane waves fade out smoothly around 330 eV in r²SCAN, 300 eV in PBEsol and 570 eV in LAK. The conductance per area, G, is averaged over the electrons' energies at 300 K, with the atoms at rest, and is summed over 841 inequivalent k-points in r²SCAN, which the program refined. With G₁ and G₂ the perfect crystals' ballistic conductances, the specific resistance is 1/G − (1/G₁ + 1/G₂)/2, a formula that takes the arriving electrons' directions to be randomised. 1 fΩ m² is 10⁻¹⁵ Ω m². Those sizes and methods are of the cell with 1.81 guests per nm². The clean boundary has the same cutoffs, in its own repeat.", "structure_found_by": "The clean boundary is flat, ordered and at 0 K. 1,468 trials on interatomic potentials, ranked by the learned potential PET-MAD, proposed its forms, at the crystal's own composition. r²SCAN relaxed the best in a periodic bicrystal, whose boundaries are about 14 Å apart, and this is the lowest that ended soundly, or the simplest that ties with it. It was then set between two perfect crystals at r²SCAN's lattice, which were held at the offset of that bicrystal's grains, and r²SCAN relaxed the 19 Å between them again, in a slab with about 7 Å or more of each. At 0.9 guests per nm², a learned potential proposed the guest's sites, r²SCAN relaxed 6 of them, and the lowest sound one was taken. Each denser cell starts from that site in a smaller repeat, with no new search, so it needn't be the lowest form at its coverage, and whether it would form wasn't calculated. Every cell was relaxed as a bicrystal with guests at one of its two boundaries, whose grains could part and slide, and then between perfect crystals as the clean one was. The guests are an ordered array, and not a random one. The dilute guest had no moment over 0.1 μB, so no cell has spin.", "tests": "On 15 ordered grain boundaries in 11 conductors, 25 Å of each crystal in the slab changed the resistance by at most 0.5%. Relaxing a region about 10 Å thicker around each of those boundaries changed its resistance by at most 2%. As a second code, SIESTA with TBtrans repeated 200 of our smaller ordered boundaries in PBEsol, on the same structures and by the same formula. Of those, 95 had a guest, and 183 were drawn at random. It gave no result on 2 more. Our DFT code's whole resistance differed from SIESTA's by a median 1.3%, and by at most 20%. In seven null tests, in which the guest was the host's own atom in a shaken supercell, the resistance came within 1.5% of the clean boundary's, and our margin for a real change is twice that. Without the refined run, what the guests add in the main method moved by a median 0.2% of the clean boundary's resistance, and by at most 3%, in 51 cells of 19 cases. A null test at copper's coherent twin was then 3.6% off, so without that run the margin is 7% at a boundary that reflects under a tenth.", "lab_check": "We found no usable measurement of what a known amount of an impurity adds to a boundary's resistance. On elemental metals' clean boundaries this method missed its lab check, as in earlier studies, since real polycrystals resisted up to several times as much.", "the_dilute_site": {"about": "In r²SCAN, PBEsol and RPBE, on r²SCAN's structures, scaled to each method's lattice, at a fixed length and at 0 K. A negative energy favours the boundary over the guest's lowest such site in the bulk. In 20 tests, twice the area moved such an energy by about 0.04 eV on average (3 to 6% of the mean size), and by 0.2 eV at most. The lab check above isn't of these energies.", "sort": "an added atom", "distance_from_the_boundary's_plane_A": 0.0, "segregation_energy_eV": {"r²SCAN": -1.52, "PBEsol": -1.48, "RPBE": -1.29}}, "by_coverage": [{"guests_per_nm2": 0.9, "guests'_spacing_along_their_rows_and_between_those_A": [10.0, 11.1], "doubts": ["Some of these results are doubtful; see the notes after them."], "results": {"r²SCAN": {"specific_resistance_fOhm_m2": 1.52, "conductance_per_fOhm_m2": 0.3064, "perfect_crystal's_ballistic_conductance_per_fOhm_m2": 0.573, "percent_of_channels_reflected": 46.5, "program's_estimate_of_the_k_sum's_error_in_the_conductance_percent": 0.7}, "PBEsol": {"specific_resistance_fOhm_m2": 1.5, "conductance_per_fOhm_m2": 0.3085, "perfect_crystal's_ballistic_conductance_per_fOhm_m2": 0.575, "percent_of_channels_reflected": 46.4, "program's_estimate_of_the_k_sum's_error_in_the_conductance_percent": 0.7}, "LAK": {"specific_resistance_fOhm_m2": 1.54, "conductance_per_fOhm_m2": 0.3039, "perfect_crystal's_ballistic_conductance_per_fOhm_m2": 0.572, "percent_of_channels_reflected": 46.8, "program's_estimate_of_the_k_sum's_error_in_the_conductance_percent": 0.7}}, "clean_boundary's_specific_resistance_fOhm_m2": {"r²SCAN": 1.74, "PBEsol": 1.71, "LAK": 1.78}, "added_resistance_fOhm_m2": {"r²SCAN": -0.22, "PBEsol": -0.21, "LAK": -0.23}, "added_as_percent_of_the_clean": {"r²SCAN": -13, "PBEsol": -12, "LAK": -13}, "agreement": "All 3 methods with a value have it lower the resistance, by 12% to 13%.", "in_r²SCAN": {"guest's_neighbours_within_1.25_times_its_shortest_bonds_A": {"Al": [2.18, 2.19, 2.29, 2.29, 2.3, 2.3], "Sc": [2.72, 2.72]}, "widening_over_the_clean_boundary_A": -0.01, "grains'_slide_from_the_start_A": 0.0, "largest_change_in_a_distance_under_3.5_A_from_the_start_A": 0.01, "guest's_Bader_charge_e": -3.7}, "notes_on_the_results": {"doubts": ["In r²SCAN and PBEsol and LAK this cell or the clean one lacks the second, refined self-consistent run, so their difference is less sure."]}}, {"guests_per_nm2": 1.81, "guests'_spacing_along_their_rows_and_between_those_A": [5.8, 9.6], "doubts": ["Some of these results are doubtful; see the notes after them."], "results": {"r²SCAN": {"specific_resistance_fOhm_m2": 1.49, "conductance_per_fOhm_m2": 0.3087, "perfect_crystal's_ballistic_conductance_per_fOhm_m2": 0.573, "percent_of_channels_reflected": 46.1, "program's_estimate_of_the_k_sum's_error_in_the_conductance_percent": 0.6}, "PBEsol": {"specific_resistance_fOhm_m2": 1.48, "conductance_per_fOhm_m2": 0.3111, "perfect_crystal's_ballistic_conductance_per_fOhm_m2": 0.575, "percent_of_channels_reflected": 45.9, "program's_estimate_of_the_k_sum's_error_in_the_conductance_percent": 0.6}, "LAK": {"specific_resistance_fOhm_m2": 1.51, "conductance_per_fOhm_m2": 0.3065, "perfect_crystal's_ballistic_conductance_per_fOhm_m2": 0.571, "percent_of_channels_reflected": 46.3, "program's_estimate_of_the_k_sum's_error_in_the_conductance_percent": 0.6}}, "clean_boundary's_specific_resistance_fOhm_m2": {"r²SCAN": 1.74, "PBEsol": 1.71, "LAK": 1.78}, "added_resistance_fOhm_m2": {"r²SCAN": -0.24, "PBEsol": -0.24, "LAK": -0.26}, "added_as_percent_of_the_clean": {"r²SCAN": -14, "PBEsol": -14, "LAK": -15}, "agreement": "All 3 methods with a value have it lower the resistance, by 14% to 15%.", "in_r²SCAN": {"guest's_neighbours_within_1.25_times_its_shortest_bonds_A": {"Al": [2.18, 2.18, 2.29, 2.29, 2.29, 2.29], "Sc": [2.72, 2.72]}, "widening_over_the_clean_boundary_A": -0.03, "grains'_slide_from_the_start_A": 0.01, "largest_change_in_a_distance_under_3.5_A_from_the_start_A": 0.08, "guest's_Bader_charge_e": -3.75}, "notes_on_the_results": {"doubts": ["In r²SCAN and PBEsol and LAK this cell or the clean one lacks the second, refined self-consistent run, so their difference is less sure."]}}], "the_boundary": {"about": "In r²SCAN, for the clean boundary in the periodic bicrystal. A bond joins unlike atoms within 3.61 Å. An atom is disturbed if its neighbours lie, as a root mean square, over a tenth of the shortest bond from their places in either grain.", "lattice_constants_A": [4.087, 4.087, 4.087], "energy_J_m2": 0.538, "excess_volume_A3_per_A2": 0.29, "repeat's_area_A2": 55.4, "the_boundary's_plane_is": "a mirror", "disturbed_atoms_per_nm2": 21.7, "net_bonds_missing_per_nm2": 7.2, "shortest_distances_A": {"bicrystal": {"Al–Al": 2.71, "Al–Sc": 2.82, "Sc–Sc": 2.94}, "bulk": {"Al–Al": 2.89, "Al–Sc": 2.89, "Sc–Sc": 4.09}}}, "structure_at_1.81_guests_per_nm2": {"guest's_place_among_the_atoms_between_counted_from_0": 29, "repeat_in_the_plane_A": [[5.7793, 0.0, 0.0], [2.8897, 9.584, 0.0]], "lower_crystal": {"fills_the_heights_below_A": 4.456, "vectors_A": [[5.7793, 0.0, 0.0], [2.8897, 9.584, 0.0], [2.8897, 2.6138, 1.2322]], "atoms_A": [["Sc", 4.336, 5.663, 5.072], ["Al", 2.891, 6.098, 7.537], ["Al", 5.781, 6.098, 7.537], ["Al", 4.336, 8.277, 6.304]]}, "atoms_between_A": [["Al", 2.892, 0.866, 5.072], ["Al", 5.781, 0.866, 5.072], ["Al", 7.226, 5.659, 5.081], ["Sc", 4.336, 5.658, 5.083], ["Al", 5.785, 3.485, 6.31], ["Al", 2.888, 3.485, 6.31], ["Al", 4.336, 8.265, 6.313], ["Sc", 7.226, 8.268, 6.309], ["Sc", 1.447, 1.295, 7.524], ["Al", 4.336, 1.301, 7.528], ["Al", 5.782, 6.096, 7.551], ["Al", 2.891, 6.096, 7.551], ["Al", 2.893, 8.704, 8.779], ["Al", 5.779, 8.704, 8.779], ["Al", 1.447, 3.911, 8.791], ["Sc", 4.336, 3.923, 8.797], ["Al", 2.883, 1.725, 9.962], ["Al", 5.79, 1.725, 9.962], ["Al", 4.336, 6.527, 10.025], ["Sc", 7.226, 6.542, 10.038], ["Al", 7.226, 9.124, 11.264], ["Al", 2.896, 4.38, 11.277], ["Al", 5.777, 4.38, 11.277], ["Sc", 4.336, 9.148, 11.299], ["Sc", 4.336, 2.166, 12.324], ["Al", 1.447, 2.223, 12.403], ["Al", 2.903, 6.947, 12.498], ["Al", 5.77, 6.948, 12.498], ["Al", 4.336, 4.746, 13.826], ["B", 4.336, 8.138, 13.826], ["Al", 5.781, 0.19, 13.826], ["Sc", 1.447, 4.762, 13.826], ["Al", 2.892, 0.191, 13.826], ["Al", 2.903, 6.948, 15.153], ["Al", 5.77, 6.948, 15.153], ["Al", 1.447, 2.224, 15.248], ["Sc", 4.336, 2.167, 15.327], ["Sc", 4.336, 9.149, 16.352], ["Al", 2.896, 4.381, 16.374], ["Al", 5.777, 4.381, 16.374], ["Al", 7.226, 9.124, 16.387], ["Sc", 7.226, 6.543, 17.613], ["Al", 4.336, 6.527, 17.627], ["Al", 2.883, 1.725, 17.689], ["Al", 5.79, 1.725, 17.689], ["Sc", 4.336, 3.924, 18.854], ["Al", 1.447, 3.912, 18.861], ["Al", 2.893, 8.704, 18.872], ["Al", 5.779, 8.704, 18.872], ["Al", 5.782, 6.097, 20.1], ["Al", 2.891, 6.097, 20.1], ["Sc", 1.447, 1.296, 20.127], ["Al", 4.336, 1.301, 20.123], ["Al", 5.785, 3.486, 21.341], ["Al", 2.888, 3.486, 21.341], ["Al", 4.336, 8.266, 21.338], ["Sc", 7.226, 8.269, 21.342], ["Al", 2.892, 0.867, 22.58], ["Al", 5.781, 0.867, 22.58], ["Al", 7.226, 5.66, 22.57], ["Sc", 4.336, 5.659, 22.569]], "upper_crystal": {"fills_the_heights_above_A": 23.195, "vectors_A": [[-5.7793, 0.0, 0.0], [-2.8897, -9.584, 0.0], [-2.8897, -2.6138, 1.2322]], "atoms_A": [["Sc", 4.336, 10.892, 20.115], ["Al", 5.781, 10.456, 22.579], ["Al", 2.891, 10.456, 22.579], ["Al", 4.336, 8.278, 21.347]]}}, "run_times": ["r²SCAN relaxation between two leads, in our DFT code (108 atoms): 16 s on one H200.", "r²SCAN relaxation of a bicrystal and its third vector, in our DFT code, 4 runs (88 to 177 atoms): 26 to 144 s each on 32 vCPUs (AMD EPYC, AMD EPYC 9755).", "r²SCAN relaxation between two leads, in our DFT code, 2 runs (109 to 217 atoms): 124 to 275 s each on 32 vCPUs (AMD EPYC 9755).", "r²SCAN transmission in our DFT code (313 atoms): 290 s on one H100.", "PBEsol transmission in our DFT code (313 atoms): 265 s on one H100.", "LAK transmission in our DFT code (313 atoms): 708 s on one H100.", "r²SCAN transmission in our DFT code, 2 runs (156 to 157 atoms): 894 to 2,330 s each on 32 vCPUs (AMD EPYC 9755, Intel Xeon).", "PBEsol transmission in our DFT code, 2 runs (156 to 157 atoms): 1,244 to 1,528 s each on 32 vCPUs (AMD EPYC, Intel Xeon).", "LAK transmission in our DFT code, 2 runs (156 to 157 atoms): 2,196 to 3,621 s each on 32 vCPUs (AMD EPYC 9755, Intel Xeon)."]}